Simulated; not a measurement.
{"formula": "Ag3RuBr6Cl2", "space_group": "C2/m", "property": "relaxed structure and formation energy", "method": {"name": "r²SCAN+rVV10", "program": "dft"}, "notes": ["The hull is built from a list of measured and predicted phases of these elements, in the same method. Most of those were relaxed by a learned potential and then loosely by DFT, which in a few left the potential's cell as it was.", "In our tests the cohesive energies of 22 transition metals missed by 0.4 eV per atom on average, and a compound carries its elements' errors in proportion.", "The states at the Fermi level are averaged over about 0.1 eV.", "A label such as Ag1 counts that element's sites, in the structure's order.", "The formation energy is relative to fcc Ag, hcp Ru, solid Br₂ and Cl₂ molecules.", "Our list of phases has no other structure of this formula, so none was compared.", "Without a U, r²SCAN+rVV10 can turn an insulating oxide or halide with moments into a metal.", "The calculation leaves out spin–orbit coupling, which is strong on Ru, and can change or remove the moments, and with them the order and any gap.", "r²SCAN+rVV10 can give a metal moments that are too large, or that the real one lacks, and can choose the wrong order."], "structure": {"cell": {"a": 14.06, "b": 7.364, "c": 6.093, "beta": 101.11}, "sites": [["Ag", "2a", 0, 0, 0], ["Ag", "4f", 0.25, 0.25, 0.5], ["Ru", "2d", 0, 0.5, 0.5], ["Br", "4i", 0.3774, 0, 0.7431], ["Br", "8j", 0.091, 0.2594, 0.739], ["Cl", "4i", 0.167, 0, 0.249]], "relaxed_in": "r²SCAN+rVV10", "before_relaxation": {"source": "a calculated one from the Alexandria database", "space_group": "C2/m", "cell": {"a": 14.514, "b": 7.568, "c": 6.146, "beta": 100.89}, "sites": [["Ag", "2a", 0, 0, 0], ["Ag", "4f", 0.25, 0.25, 0.5], ["Ru", "2d", 0, 0.5, 0.5], ["Br", "4i", 0.3741, 0, 0.7252], ["Br", "8j", 0.086, 0.2652, 0.7458], ["Cl", "4i", 0.1661, 0, 0.2633]]}}, "values": {"formation_energy_eV_per_atom": -0.444, "energy_above_hull_meV_per_atom": 32, "cohesive_energy_eV_per_atom": 2.75, "band_gap_eV": 0.0, "states_at_fermi_level_per_eV_per_atom": 0.39, "unenhanced_sommerfeld_coefficient_mJ_per_K2_per_mol_of_atoms": 0.92, "density_g_per_cm3": 5.23, "volume_Å3_per_atom": 25.79, "magnetic_order": "antiferromagnetic", "kind_of_order_is_decided_in_this_method": true, "net_moment_μB_per_formula_unit": 0.0, "dimensions_of_bonding": 3, "is_polar": false, "nearest_neighbours_Å": {"Ru–Br": 2.48, "Ag–Cl": 2.53}, "neighbours": {"Ag1": "2 Cl at 2.54 Å (180° apart) and 4 Br at 2.93 Å [AgCl₂Br₄ octahedron, angles 81 to 99°]", "Ag2": "2 Cl at 2.53 Å (180° apart) and 4 Br (2 at 2.79 and 2 at 2.89 Å) [AgCl₂Br₄ octahedron, angles 77 to 103°]", "Ru": "6 Br (2 at 2.48 and 4 at 2.49 Å) [RuBr₆ octahedron]", "Br1": "1 Ru at 2.48 Å and 2 Ag at 2.79 Å", "Br2": "1 Ru at 2.49 Å and 2 Ag at 2.89 and 2.93 Å", "Cl": "3 Ag (2 at 2.53 and 1 at 2.54 Å)"}, "shortest_distances_of_other_pairs_Å": {"Ag–Ag": 3.68, "Ag–Ru": 3.97}, "lowest_mixture_of_other_formulas": [{"formula": "Ag3Br4", "space_group": "C2/m", "share_of_atoms": 0.583, "formation_energy_eV_per_atom": -0.397, "structure_is_by_analogy": true}, {"formula": "RuBr2Cl2", "space_group": "Cmmm", "share_of_atoms": 0.417, "formation_energy_eV_per_atom": -0.588, "structure_is_from": "Alexandria"}], "energy_above_that_mixture_meV_per_atom": 32}, "notes_on_the_results": {"notes": ["DFT reaches this structure both by itself and after a learned potential has taken the relaxation's first steps. No distortion of lower symmetry was looked for, except any that an order of spins or orbitals brings, so the crystal may be unstable against one.", "Through its 4 Br and 2 Cl, Ag1 shares corners with 8 Ag (Ag–Cl/Br–Ag 129 to 136°) and 4 Ru. Through its 4 Br and 2 Cl, Ag2 shares edges with 2 Ag and 2 Ru, and corners with 4 Ag (Ag–Cl/Br–Ag 129 to 136°). Through its 6 Br, Ru shares edges with 4 Ag, and corners with 4 Ag."], "on_the_method": {"known_error": "On compounds with a large volume per atom in our tests, it missed measured formation enthalpies by 0.06 eV per atom and volumes by 1.7% on average. Its competing phases and elements may have used any of our builds. Put on one zero, their energies agreed within 0.13 meV per atom in nine of ten, but about one magnetic run in fifty ended in another state."}}, "run_times": {"relaxation_and_ground_state": ["The learned potential PET-MAD, first guess at the structure, which DFT may not use (12 atoms): 11 s on 4 vCPUs (Intel Xeon).", "r²SCAN+rVV10 single point, 3 runs (12 atoms): from 13 s (72 k-points, light settings) to 26 s (30 k-points, spin-polarised) on 4 vCPUs (Intel Xeon), summing to 60 s.", "r²SCAN+rVV10 single point, 22 runs (spin-polarised): from 4 s (12 atoms, 72 k-points, light settings) to 2.7 min (24 atoms, 192 k-points) on 16 vCPUs, summing to 8.9 min.", "r²SCAN+rVV10 relaxation, 2 runs (12 atoms, spin-polarised): 13 s (48 k-points, 5 steps) and 25 s (147 k-points, 7 steps) on 16 vCPUs (Intel Xeon).", "r²SCAN+rVV10 single point with band energies (24 atoms, 192 k-points, bands at 238 k-points, spin-polarised): 84 s on 16 vCPUs (AMD EPYC).", "Together these used 3.0 vCPU-hours."]}}